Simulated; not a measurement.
{"formula": "LaVOSe2", "space_group": "C2/m", "property": "magnetic moments under pressure", "method": {"name": "r²SCAN, from cells of slightly less and more volume with the shape and atoms relaxed, at 0 K", "program": "dft", "known_error": "In our tests of r²SCAN on three strongly magnetic metals, the net moment's fall with pressure was within 12% of the measured one in two of them, but three times too small in YFe₂, and in 29 crystals whose d ln m/d ln V was 1 or more, another meta-GGA found no magnetic order in half, and typically differed by a factor of two in the rest."}, "notes": ["The remaining notes are on the crystal's structure and ground state.", "One compound that might be among its lowest competing phases, La₁₃V₇O₁₅Se₁₆ (space group Cmc2_1, with 102 atoms in its primitive cell), went uncalculated, so the energy above the hull may be too low.", "r²SCAN can give a metal moments that are too large, or that the real one lacks, and can choose the wrong order."], "caution": "Some of these results are doubtful; see the notes after them.", "structure": {"cell": {"a": 11.755, "b": 3.887, "c": 8.492, "beta": 90.08}, "sites": [["La", "4i", 0.2306, 0, 0.6967], ["V", "2a", 0, 0, 0], ["V", "2d", 0, 0.5, 0.5], ["O", "4i", 0.3367, 0, 0.4429], ["Se", "4i", 0.0451, 0, 0.3007], ["Se", "4i", 0.3596, 0, 0.0358]], "relaxed_in": "r²SCAN", "starting_structure": "a measured one from the Crystallography Open Database"}, "values": {"log_moment_slope_with_log_volume": 0.31, "hydrostatic_bulk_modulus_GPa": 95.3}, "ground_state": {"method": "r²SCAN", "program": "dft", "energy_above_hull_meV_per_atom": 4, "magnetic_order": "antiferromagnetic", "kind_of_order_is_decided_in_this_method": false}, "notes_on_the_results": {"notes": ["With 2% less and more volume (steps of 0.02 in ln V), and the shape and atoms relaxed, in the same magnetic order, the pressure changes by +2.00 and −1.82 GPa, which is a bulk modulus of 95.3 GPa. Each 1% of volume changes a by 0.35%, b by 0.29% and c by 0.36%, and the angles too.", "The integral of the spin density's size, which is 0.46 μB per atom, changes by −0.62% when squeezed and by +0.63% when stretched, so d ln m/d ln V is 0.31.", "Its elastic constants didn't settle whether the structure is mechanically stable, and these results are for it with its symmetry kept.", "The remaining notes are on the crystal's structure and ground state.", "The magnetic order is undecided, since the lowest states are too close to rank with confidence.", "The ground state's bands, in r²SCAN, touch or overlap only slightly, and that functional can close a real gap."]}, "run_times": {"this_property": ["r²SCAN relaxation in a fixed cell, 7 runs (20 atoms, 216 k-points, spin-polarised): from 72 s (3 steps) to 2.2 min (5 steps) on 16 vCPUs (AMD EPYC), summing to 12 min."]}}